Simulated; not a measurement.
{"formula": "NdVO4", "space_group": "I4_1/amd", "property": "relaxed structure and ground state", "method": {"name": "PBE", "program": "VASP 6.6.1", "in_general": "The crystal is relaxed with density functional theory in VASP, a plane-wave PAW code, using PBE, a GGA functional, with spin. DFT starts from a learned potential's guess (PET-MAD or PET-OMat) where that lies near the starting structure, and from the starting structure too where the guess goes far. A few collinear magnetic orders are tried wherever a moment survives, and the relaxation keeps the starting symmetry unless such an order lowers it. All this is at 0 K, for perfectly ordered crystals, without zero-point energy, spin–orbit coupling, a Hubbard U or long-range dispersion forces. VASP gives the energies, forces and stresses, and our own optimiser moves the atoms and the cell, with the stress corrected for the finite cutoff.", "caveats": ["Holding 4f in the core can leave false steps in formation energy against La and Lu, which keep it in the valence. We haven't measured them in PBE. A frozen 4f shell overstates the lanthanides' contraction. In our r²SCAN tests against measured cells, insulators' volumes were typically 2% too large with Pr or Nd and 1 to 2% too small with Dy to Tm, against 0.5% too large with Y, La or Lu.", "Our PAW files hold the 4f electrons of Nd in the core, as those of a trivalent ion, so its 4f moments and levels are left out unless a method treats that shell by name."]}, "notes": ["Nd is calculated as trivalent, with its 4f electrons held in the core, so their moment and levels are left out.", "Holding 4f in the core can leave false steps in formation energy against La and Lu, which keep it in the valence. We haven't measured them in PBE. A frozen 4f shell overstates the lanthanides' contraction. In our r²SCAN tests against measured cells, insulators' volumes were typically 2% too large with Pr or Nd and 1 to 2% too small with Dy to Tm, against 0.5% too large with Y, La or Lu."], "structure": {"origin_choice": 2, "cell": {"a": 7.419, "c": 6.459}, "sites": [["Nd", "4a", 0, 0.75, 0.125], ["V", "4b", 0, 0.25, 0.375], ["O", "16h", 0, 0.0708, 0.2055]], "relaxed_in": "PBE", "starting_structure": "a measured one from the Crystallography Open Database", "before_relaxation": {"space_group": "I4_1/amd", "origin_choice": 2, "cell": {"a": 7.33, "c": 6.43}, "sites": [["Nd", "4a", 0, 0.75, 0.125], ["V", "4b", 0, 0.25, 0.375], ["O", "16h", 0, 0.06, 0.225]]}}, "values": {"volume_Å3_per_atom": 14.81, "density_g_per_cm3": 4.84, "formation_energy_eV_per_atom": -3.013, "band_gap_eV": 2.94, "least_direct_gap_eV": 2.94, "magnetic_order_without_4f_moments": "none"}, "measured": ["Measured at an unlisted temperature: a = 7.330 Å and c = 6.430 Å (Milligan and Vernon, Journal of Physical Chemistry 56, 145, 1952; COD 1527827). The relaxed volume is 2.9% larger. In the measured cell, the relaxed fractional coordinates put every atom within 0.15 Å of its measured place."], "notes_on_the_results": {"notes": ["Relaxed NdVO₄: space group I4_1/amd, 12 atoms in the primitive cell, 14.81 Å³ per atom, 4.84 g/cm³", "Neighbours: Nd has 8 O (4 at 2.44 and 4 at 2.51 Å) [distorted NdO₈ triangular dodecahedron]. V has 4 O at 1.72 Å [VO₄ tetrahedron, angles 101 to 114°]. O has 1 V at 1.72 Å and 2 Nd at 2.44 and 2.51 Å. The shortest Nd–V distance is 3.23 Å.", "DFT ends in this structure both from the starting structure and from a learned potential's guess.", "Formation energy: −3.013 eV per atom, from double hcp Nd (space group P6_3/mmc), bcc V (space group Im-3m) and O₂ molecules.", "Magnetism: no moments survive from a start with parallel spins. Nd's 4f moment is left out, since its 4f electrons are held in the core.", "Band gap (PBE): 2.94 eV, direct, at Γ."]}, "run_times": {"this_calculation": ["The learned potential PET-OMat, first guess at the structure, which DFT may not use (12 atoms): 9 s on 4 vCPUs (AMD EPYC).", "VASP, PBE single point, 3 runs (12 atoms): from 19 s (3×3×3 k-mesh, spin-polarised, light settings) to 66 s (5×5×5 k-mesh) on 16 vCPUs, summing to 2.1 min.", "The learned potential PET-OMat, finite-difference Hessian to precondition DFT's relaxation, 2 runs (12 atoms): 8 s each on 4 vCPUs (Intel Xeon).", "VASP, PBE relaxation, 2 runs (12 atoms, 3×3×3 k-mesh): 39 s (4 steps) and 56 s (3 steps) on 16 vCPUs (AMD EPYC).", "VASP, PBE single point with band energies (12 atoms, 45 k-points, bands at 69 k-points): 1.7 min on 16 vCPUs (Intel Xeon).", "Together these used 88 vCPU-minutes."]}}